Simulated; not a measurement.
{"material": "amorphous As₂₃Se₇₇", "nominal_atomic_percent": {"As": 23.0, "Se": 77.0}, "how_its_cells_were_made": "A learned potential (a NEP) cooled 6 melts of about 100 atoms (starting temperature 1200 K) at 0.7 K/ps, under 0.3 GPa, and another, PET-MAD, annealed them. VASP, in r²SCAN+rVV10 without spin, then relaxed each glass's atoms and volume at 0 K. The melts were cooled under a load, which was chosen to bring six trial glasses near their measured densities. So fast a quench leaves more disorder than a real glass has, and the composition may really crystallise or unmix.", "cell": "Number 4 of 6. One cell's values scatter about the glass's.", "atoms_in_the_cell": {"As": 24, "Se": 79}, "structure": {"method": "A learned potential's quench, last relaxed in r²SCAN+rVV10 by our DFT code.", "cubic_cell_side_angstrom": 14.497, "positions_angstrom": {"As": [[12.7, 0.04, 3.35], [9.3, 12.17, 1.03], [13.48, 6.35, 7.28], [12.49, 1.29, 0.02], [3.07, 6.62, 0.19], [9.85, 9.35, 6.09], [4.73, 12.65, 4.1], [0.97, 4.82, 12.43], [3.09, 1.52, 5.32], [12.44, 11.41, 10.28], [3.07, 8.99, 8.36], [4.28, 9.54, 12.93], [10.68, 13.47, 12.44], [8.1, 4.41, 8.0], [0.56, 1.33, 9.15], [7.84, 1.55, 10.9], [11.39, 0.66, 8.98], [10.9, 4.41, 14.36], [1.35, 11.83, 12.13], [4.19, 3.57, 13.25], [2.06, 4.63, 6.15], [5.28, 6.57, 11.38], [2.46, 13.07, 8.46], [8.61, 7.95, 2.99]], "Se": [[6.5, 7.76, 1.76], [6.27, 11.01, 1.35], [4.39, 10.69, 2.76], [0.23, 10.5, 10.46], [13.78, 5.11, 10.73], [9.95, 4.55, 3.51], [14.27, 11.31, 2.93], [14.28, 7.09, 9.49], [5.24, 6.35, 8.97], [10.98, 2.95, 9.71], [4.37, 0.04, 2.62], [4.61, 14.12, 7.88], [6.27, 8.76, 11.81], [12.69, 7.59, 2.24], [13.03, 3.5, 13.75], [12.32, 11.65, 7.82], [4.64, 6.96, 5.43], [0.05, 0.53, 13.48], [0.62, 7.62, 5.96], [12.35, 1.45, 5.24], [2.89, 6.65, 8.91], [5.77, 5.63, 2.43], [7.29, 5.25, 11.74], [5.16, 11.59, 13.84], [7.6, 5.03, 5.71], [1.54, 10.46, 4.23], [3.96, 9.06, 6.03], [0.45, 0.74, 2.74], [0.55, 13.72, 0.92], [10.59, 1.28, 13.0], [11.52, 6.54, 13.39], [2.33, 0.15, 10.31], [10.04, 11.46, 7.31], [9.91, 1.12, 5.33], [8.02, 0.82, 8.55], [8.77, 10.17, 4.02], [8.94, 14.43, 1.85], [3.4, 2.93, 7.27], [2.0, 7.33, 2.24], [11.74, 4.0, 2.1], [9.86, 8.99, 1.14], [6.03, 12.43, 7.14], [13.26, 0.26, 10.44], [11.73, 12.52, 0.84], [3.75, 1.26, 13.77], [9.49, 7.63, 13.77], [12.41, 11.14, 13.51], [8.59, 12.57, 13.25], [13.11, 12.49, 4.6], [1.52, 7.12, 12.86], [6.89, 2.44, 7.3], [5.95, 0.44, 13.64], [0.8, 9.32, 7.58], [9.85, 13.63, 10.15], [6.22, 3.33, 10.77], [11.81, 7.2, 4.37], [10.45, 3.85, 7.59], [0.73, 14.29, 7.27], [6.69, 11.45, 9.24], [5.28, 1.5, 4.22], [1.34, 10.43, 14.22], [0.0, 6.06, 2.31], [9.34, 13.75, 4.15], [7.05, 9.44, 7.95], [10.65, 8.12, 9.0], [6.12, 14.44, 11.33], [3.5, 11.12, 11.23], [14.33, 4.14, 6.97], [7.02, 7.28, 5.64], [2.83, 3.86, 11.22], [11.15, 9.45, 10.89], [7.06, 4.07, 1.22], [12.19, 9.21, 5.58], [8.33, 7.98, 9.27], [8.28, 3.01, 2.92], [13.8, 9.31, 13.97], [1.94, 3.3, 4.14], [2.65, 4.27, 0.5], [2.56, 12.34, 5.19]]}}, "density": {"method": "The volume that VASP's r²SCAN+rVV10 gave after the learned potential's quench.", "known_error": "It was about 4% under the measured density in 32 chalcogenide glasses and films.", "g_per_cm3": 4.38}, "thermal_conductivity": {"method": "Calculated by the harmonic theory of Allen and Feldman, in r²SCAN+rVV10 without spin, by our plane-wave PAW DFT code. That relaxed the cell's atoms again at its volume, to 0.003 eV/Å, and found its force constants by perturbation theory, at 300 eV and Γ. They were interpolated to 4×4×4 wavevectors, with the long-ranged forces of the Born charges. A mode's diffusivity sums its couplings to the others by the heat flux, and we gave that sum's delta function a Gaussian's standard deviation of 0.34 meV, which is four spacings of the lower half of the modes. The modes have Bose–Einstein statistics, and the structure is frozen at every temperature. Anharmonicity, the long free paths of sound waves, any electrons' heat and a film's interfaces are left out.", "known_error": "It usually reads low, and it failed its check on changes. For about 35 chalcogenide glasses and films at room temperature, it gave a median of about 0.75 of the measured value, and 0.6 to 1.15 for eight in ten. Most bulk selenides read about 0.7, as did Ge₂Sb₂Te₅, the best-measured film, while one laboratory's films and two Te-rich glasses mostly read high. It followed the changes among bulk Ge–Ga–Se glasses, but among like tellurides it did worse than assuming none. Other temperatures are unchecked, and many such glasses soften or crystallise below 600 K.", "cautions": ["Some of these results are doubtful; see the notes after them."], "at_300_k_w_per_m_k": 0.142, "along_x_y_and_z_at_300_k_w_per_m_k": [0.144, 0.149, 0.133], "by_temperature_w_per_m_k": {"100 K": 0.129, "150 K": 0.136, "200 K": 0.14, "250 K": 0.141, "300 K": 0.142, "400 K": 0.143, "500 K": 0.144, "600 K": 0.144}, "notes_on_the_results": {"cautions": ["In this cell, some interpolated modes away from Γ are imaginary, and are left out."]}}, "dielectric_response": {"method": "Perturbation theory in r²SCAN+rVV10 by our DFT code, on one shifted k-point, with the ions' part from the harmonic modes at Γ. One soft mode can dominate that part in a cell.", "known_error": "These weren't checked against measurements, and defect levels in a quenched cell's gap can inflate them. In 99 chalcogenide cells the electronic constant was a median 6% above that of a method in VASP, and the static one 9%.", "electronic_dielectric_constant": 8.02, "static_dielectric_constant": 10.1, "mean_born_charges_e": {"As": 1.68, "Se": -0.51}}, "run_times": ["r²SCAN+rVV10 relaxation, perturbation theory with a field and Allen–Feldman sums in our DFT code (103 atoms): 1,264 s on 16 vCPUs (AMD EPYC)."]}